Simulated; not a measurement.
{"formula": "Zr3Ni2Ga4", "space_group": "C2/m", "property": "electric field gradients and quadrupole couplings", "method": {"name": "r²SCAN", "program": "our DFT code", "known_error": "In our tests on 74 crystals, none a known magnet or with a U, 83 quadrupole couplings lay typically 10% from the measured ones, but small ones can be far off, and in four salts with nearly degenerate d orbitals Fe's Mössbauer splittings were mostly 1.6 to 3 times too large."}, "notes": ["The gradients are for atoms at rest. Vzz is the tensor's principal value of largest size. A coupling is the size of eQVzz/h, for the isotope's tabulated quadrupole moment Q (Stone, IAEA, INDC(NDS)-0833, 2021). A site's number counts its element's sites in the structure's order.", "The gradient at Ni is less sure than the known error says. In our repeats of gradients over 0.3 × 10²¹ V/m² that passed our other checks, our DFT code's and VASP's sizes differed by over a quarter at 17 of 48 sites of Ni and 12 of 44 of Ir, against 4% of all others.", "The gradients are those of the magnetic state, whose order, uneven filling of the orbitals or slight distortion can give a site a gradient or an asymmetry that the structure's symmetry forbids. Where it makes a site's atoms differ, the largest is given. An NQR line leaves out the hyperfine field of that order, which would split it."], "caution": "Some of these results are doubtful; see the notes after them.", "structure": {"cell": {"a": 10.003, "b": 4.077, "c": 7.804, "beta": 110.2}, "sites": [["Zr", "2a", 0, 0, 0], ["Zr", "4i", 0.3637, 0, 0.316], ["Ni", "4i", 0.3155, 0, 0.637], ["Ga", "4i", 0.0792, 0, 0.3937], ["Ga", "4i", 0.2887, 0, 0.9299]], "relaxed_in": "r²SCAN", "starting_structure": "a calculated one from the Alexandria database"}, "values": {"sites": {"Zr1": {"Vzz_1e21_V_per_m2": -3.56, "asymmetry": 0.64, "isotope": "91Zr", "quadrupole_coupling_size_MHz": 15.2, "highest_NQR_line_MHz": 4.26}, "Zr2": {"Vzz_1e21_V_per_m2": 3.07, "asymmetry": 0.9, "isotope": "91Zr", "quadrupole_coupling_size_MHz": 13.1, "highest_NQR_line_MHz": 3.51}, "Ni": {"Vzz_1e21_V_per_m2": -2.92, "asymmetry": 0.77, "isotope": "61Ni", "quadrupole_coupling_size_MHz": 11.4, "highest_NQR_line_MHz": 6.25}, "Ga1": {"Vzz_1e21_V_per_m2": -6.81, "asymmetry": 0.26, "Vzz_axis": "along b", "isotope": "69Ga", "quadrupole_coupling_size_MHz": 28.2, "highest_NQR_line_MHz": 14.2}, "Ga2": {"Vzz_1e21_V_per_m2": -3.79, "asymmetry": 0.3, "Vzz_axis": "at 29° to its shortest bond (to Ni)", "isotope": "69Ga", "quadrupole_coupling_size_MHz": 15.7, "highest_NQR_line_MHz": 7.95}}}, "ground_state": {"method": "r²SCAN", "program": "our DFT code", "energy_above_hull_meV_per_atom": 50, "magnetic_order": "antiferromagnetic", "kind_of_order_is_decided_in_this_method": false}, "notes_on_the_results": {"notes": ["By Löwdin's projections, Ga1's p orbital along the axis of Vzz holds 0.97 electrons, and the two across it 0.84 each on average; Ga2's p orbital along the axis of Vzz holds 0.90 electrons, and the two across it 0.81 each on average. These counts move charge from anions to cations, so they compare only between sites with like neighbours, and to about 0.03 electron. In our tests an imbalance of under 0.2 electron followed the gradient poorly.", "At Zr1, Zr2 and Ni, a coarser mesh of k-points may change the gradient by up to a quarter, or by 0.04 × 10²¹ V/m² where it is small.", "Where the asymmetry is near 1, Vzz's sign and axis say little.", "The remaining notes are on the crystal's structure and ground state.", "The magnetic order is undecided, since the lowest states are too close to rank with confidence. DFT often gives a metal weak moments that the real one lacks, so this one's may not be real."]}, "run_times": {"this_property": ["Our DFT code, r²SCAN single point with electric field gradients, 2 runs (18 atoms, spin-polarised): 1.7 min (288 k-points) and 4.0 min (630 k-points) on 16 vCPUs (AMD EPYC).", "Our DFT code, r²SCAN single point (18 atoms, 288 k-points, spin-polarised): 2.5 min on 16 vCPUs (AMD EPYC).", "Together these used 2.2 vCPU-hours."]}}